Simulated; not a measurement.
{"stack_from_the_bottom_up": "Rh(111) | 4 atomic planes of Ir(111) | Rh(111)", "subject": "The electrical resistance and the adhesion of a thin crystalline layer between two conductors, as at the floor of a via in a chip's wiring.", "series": ["Conductors on both sides of 4 atomic planes of Ir(111) (what changes is the conductor, and with it the match of the lattices)", "Liners between two crystals of Rh(111) (what changes is the liner, which is one sheet, a film of about 1 nm, or a few such films)"], "method": {"structure": "Plane-wave PAW r²SCAN in our DFT code, at 0 K, with a smooth cutoff centred on 570 eV and no spin–orbit coupling. The slab has 56 atoms and 25 Å², with vacuum beyond it and a dipole correction. Its crystals share one plane lattice, at which each bulk was relaxed along the normal. Each lead's outer planes keep that bulk's spacing, and the upper ones move as one block. The rest was relaxed with 28 k-points in the plane and 0.2 eV of Gaussian smearing, without spin.", "search": "The learned potentials PET-MAD-XS and PET-MAD proposed forms, in 1,035 relaxations and short anneals. Those varied each crystal's translation and twin, and the number of each lead's atoms at its face (by whole formula units), which come from or go to its bulk. The first, independent searches ended 0.00 and 0.01 J/m² over PET-MAD's lowest, and others went on from their forms, so a lower one may well exist. r²SCAN relaxed 6 forms, and the lowest that kept both leads' crystals whole is given, whose start PET-MAD had put 0.04 J/m² over its own. The faces, their terminations and orientation, and the repeat were chosen, and not searched. The interfaces were kept sharp, so mixing and reaction weren't tried.", "resistance": "Landauer transmission at zero bias between two semi-infinite perfect crystals, from plane-wave PAW DFT in our DFT code, in r²SCAN, PBEsol and LAK (the meta-GGA of Lebeda, Aschebrock and Kümmel), all on one structure. The junction's potential comes from a slab of 96 atoms, with about 15 Å or more of each crystal, k-points that span 38 Å or more, a Gaussian smearing of 0.1 eV and no search for lower electronic states. Each crystal's potential comes from a bulk run of its own. The plane waves fade out smoothly around 570 eV in r²SCAN, 360 eV in PBEsol and 570 eV in LAK. The conductance per area, G, is averaged over the electrons' energies at 300 K, with the atoms at rest, and is summed over 1,468 inequivalent k-points in r²SCAN, which the program refined. With G₁ and G₂ the perfect crystals' ballistic conductances, the specific resistance is 1/G − (1/G₁ + 1/G₂)/2, a formula that takes the arriving electrons' directions to be randomised. 1 fΩ m² is 10⁻¹⁵ Ω m².", "adhesion": "The work of adhesion parts two materials. A bare lead is left with a perfect, pure face, for which any atoms come from or go to its bulk, and a film stays on its other side. The stack has the same layers from both ends, so only its upper side was parted. Each half keeps the stack's plane lattice, and was shaken and relaxed by r²SCAN, with no search for reconstructions. The energies are single points with 66 k-points and 0.15 eV of smearing, extrapolated to none, each with a search for lower electronic states, which tries other magnetic orders in r²SCAN only. PBEsol and RPBE use r²SCAN's structures, scaled evenly to their own mean volume of the two leads."}, "checks_and_errors": {"resistance": "This method missed its lab check. On sharp joins of 27 pairs of elemental metals, the main method differed from the resistances measured in cold, mostly sputtered multilayers by a factor of 1.8 on average, with 16 too high, and several off by over threefold. A magnet counted by a quarter of the sum of its two spins' resistances. Without the 4 pairs that mix most in those samples the mean factor was 1.6. Where two pairs' measurements differ by over 75%, it ordered them rightly 83% of the time. Through a layer of h-BN it was many orders of magnitude under the one measurement, whose transferred sheet may not have been in clean contact. We found no usable measurement for a conducting liner, a residue or a compound's join. As a second code, SIESTA with TBtrans repeated 88 of our smaller junctions in PBEsol, on the same structures and by the same formula. Of those, 53 had a liner or residue, and 81 were drawn at random. It gave no result on 2 more. It hadn't finished 2 more. Our DFT code's whole resistance differed from SIESTA's by a median 1.9%, and by at most 17%.", "adhesion": "Works of adhesion missed our lab check, on 12 similar pairs, nearly all with Cu. Clean cells at 0 K differed from the measurements, most of which were made hot, by 99% of their size on average (10 too high).", "our_tests_of_these_stacks": "In 12 stacks, longer leads with refined k-points moved the resistance by under 4%, but by 9% through graphene. In eight, denser k-points moved the work by under 1%. Relaxing 4 Å more of each lead moved the work by up to 3%, and the resistance by up to 4% in six joins and by 5, 9 and 21% through three crystalline films. In 11 such stacks drawn at random, a search of twice the effort from another seed found a form over 0.01 J/m² lower once, by 0.08 J/m². The match matters more: Mo(001) | TiN(001) | Mo(001) had about three times the resistance and twice the adhesion with Mo[100] along TiN[110], atom for atom, as with their cube axes aligned, at 8:9 cells.", "limits": "The film has no vacancies or grain boundaries, and its atoms are at rest, so it lacks a real film's own resistivity, and its resistance needn't rise with its thickness. A real liner is often amorphous, off its formula or oxidised. A small repeat has no widely spaced misfit dislocations, and fixes the crystals' orientation and strain."}, "layers_in_r²SCAN": {"lower Rh": {"crystal": "fcc", "surface_cells": 4, "principal_strains_in_the_plane_percent": [0.4, 0.4], "strain_along_the_normal_percent": -0.2}, "Ir": {"crystal": "fcc", "surface_cells": 4, "principal_strains_in_the_plane_percent": [-0.8, -0.8], "height_from_its_lowest_atom_to_its_highest_A": 6.68, "mean_and_largest_distance_of_an_atom_from_its_crystal's_site_A": [0.0, 0.01], "least_angle_between_its_closest_rows_and_those_of_the_crystal_below_deg": 0}, "upper Rh": {"crystal": "fcc", "surface_cells": 4, "principal_strains_in_the_plane_percent": [0.4, 0.4], "strain_along_the_normal_percent": -0.2, "least_angle_between_its_closest_rows_and_those_of_the_crystal_below_deg": 0, "orientation": "the lower lead's"}, "atoms_added_to_the_lower_and_the_upper_lead's_perfect_face": [0, 0]}, "resistance": {"by_method": {"r²SCAN": {"specific_resistance_fOhm_m2": 0.0844, "conductance_per_fOhm_m2": 1.856, "perfect_crystal's_ballistic_conductance_per_fOhm_m2": 2.2, "percent_of_channels_reflected": 15.7, "program's_estimate_of_the_k_sum's_error_in_the_conductance_percent": 0.4}, "PBEsol": {"specific_resistance_fOhm_m2": 0.0754, "conductance_per_fOhm_m2": 1.877, "perfect_crystal's_ballistic_conductance_per_fOhm_m2": 2.19, "percent_of_channels_reflected": 14.2, "program's_estimate_of_the_k_sum's_error_in_the_conductance_percent": 0.3}, "LAK": {"specific_resistance_fOhm_m2": 0.107, "conductance_per_fOhm_m2": 1.799, "perfect_crystal's_ballistic_conductance_per_fOhm_m2": 2.23, "percent_of_channels_reflected": 19.2, "program's_estimate_of_the_k_sum's_error_in_the_conductance_percent": 0.4}}, "range_across_methods_as_percent_of_their_mean": 35.4, "what_it_adds_to_a_via_of_10_by_10_nm_in_r²SCAN_ohm": 0.844}, "adhesion": {"Ir | upper Rh": {"work_of_adhesion_J_m2": {"r²SCAN": 4.8, "PBEsol": 5.16, "RPBE": 3.95}, "work_functions_of_the_parted_faces_in_r²SCAN_eV": {"lower half": 5.56, "upper half": 5.13}}}, "with_copper_for_comparison": {"Cu(111) | 4 atomic planes of Ir(111) | Cu(111)": {"specific_resistance_fOhm_m2": {"r²SCAN": 0.525, "PBEsol": 0.517, "LAK": 0.58}, "work_of_adhesion_J_m2": {"r²SCAN": 3.33, "PBEsol": 3.5, "RPBE": 2.57}}}, "bonds_and_charges_in_r²SCAN": {"lower Rh | Ir": {"spacing_of_the_two_first_layers_A": 2.21, "their_ranges_of_heights_A": [0.0, 0.0], "pairs_of_the_two_materials": {"Rh-Ir": {"shortest_A": 2.7, "within_3.4_A": {"per_nm2": 47.6, "mean_A": 2.7}}}, "atoms_at_the_interface": {"lower Rh": {"Rh": {"atoms": 4, "mean_bader_charge_e": 0.04, "mean_hirshfeld_moment_muB": 0.01}}, "Ir": {"Ir": {"atoms": 4, "mean_bader_charge_e": -0.04, "mean_hirshfeld_moment_muB": 0.01}}}}, "Ir | upper Rh": {"spacing_of_the_two_first_layers_A": 2.21, "their_ranges_of_heights_A": [0.0, 0.0], "pairs_of_the_two_materials": {"Ir-Rh": {"shortest_A": 2.7, "within_3.4_A": {"per_nm2": 47.6, "mean_A": 2.7}}}, "atoms_at_the_interface": {"Ir": {"Ir": {"atoms": 4, "mean_bader_charge_e": -0.04, "mean_hirshfeld_moment_muB": 0.01}}, "upper Rh": {"Rh": {"atoms": 4, "mean_bader_charge_e": 0.04, "mean_hirshfeld_moment_muB": 0.01}}}}, "the leads' deeper relaxed planes": {"lower Rh": {"Rh": {"atoms": 8, "mean_bader_charge_e": 0.0, "mean_hirshfeld_moment_muB": -0.06}}, "upper Rh": {"Rh": {"atoms": 8, "mean_bader_charge_e": 0.0, "mean_hirshfeld_moment_muB": -0.06}}}, "net_bader_charge_e_per_nm2": {"lower Rh": 0.5, "Ir": -1.1, "upper Rh": 0.5}}, "notes": ["r²SCAN found moments of up to 0.4 μB in the stack, 0.4 μB in the lower half and 0.5 μB in the upper half, counting the slab's far faces. The other methods' single points lost them, so those moments may be an artefact of r²SCAN."], "structure": {"about": "The relaxed slab. Its first 8 atoms and its next 8 are perfect crystal, which the lower and the upper lead continue.", "cell_A": [[5.396, 0.0, 0.0], [-2.698, 4.673, 0.0], [0.0, 0.0, 42.0]], "atoms_A": [["Rh", 0.0, 3.115, 8.69], ["Rh", 1.349, 0.779, 8.69], ["Rh", 2.698, 3.115, 8.69], ["Rh", 4.047, 0.779, 8.69], ["Rh", -1.349, 3.894, 6.5], ["Rh", 0.0, 1.558, 6.5], ["Rh", 1.349, 3.894, 6.5], ["Rh", 2.698, 1.558, 6.5], ["Rh", 0.002, 1.556, 32.913], ["Rh", -1.347, 3.892, 32.913], ["Rh", 2.7, 1.556, 32.913], ["Rh", 1.351, 3.892, 32.913], ["Rh", 1.351, 0.777, 35.103], ["Rh", 0.002, 3.113, 35.103], ["Rh", 4.049, 0.777, 35.103], ["Rh", 2.7, 3.113, 35.103], ["Rh", 4.049, 0.779, 15.256], ["Rh", 2.7, 3.116, 15.256], ["Rh", 1.351, 0.779, 15.256], ["Rh", 0.002, 3.116, 15.256], ["Rh", 2.699, 1.557, 13.056], ["Rh", 1.35, 3.894, 13.056], ["Rh", 0.001, 1.557, 13.056], ["Rh", -1.348, 3.894, 13.056], ["Rh", 1.353, 2.336, 10.854], ["Rh", 2.702, -0.001, 10.854], ["Rh", -1.345, 2.336, 10.854], ["Rh", 0.004, -0.001, 10.854], ["Ir", -1.348, 2.336, 17.464], ["Ir", 1.35, 2.336, 17.464], ["Ir", 2.699, 0.0, 17.464], ["Ir", 0.001, 0.0, 17.464], ["Ir", 2.699, 1.558, 19.685], ["Ir", 0.001, 1.558, 19.685], ["Ir", -1.348, 3.895, 19.685], ["Ir", 1.35, 3.895, 19.685], ["Ir", 1.35, 0.777, 21.917], ["Ir", 4.048, 0.777, 21.917], ["Ir", 2.699, 3.113, 21.917], ["Ir", 0.001, 3.113, 21.917], ["Ir", 0.001, -0.002, 24.139], ["Ir", 2.699, -0.002, 24.139], ["Ir", 1.35, 2.335, 24.139], ["Ir", -1.348, 2.335, 24.139], ["Rh", 1.349, 3.892, 26.346], ["Rh", 2.698, 1.555, 26.346], ["Rh", -1.348, 3.892, 26.346], ["Rh", 0.0, 1.555, 26.346], ["Rh", 2.7, 3.114, 28.547], ["Rh", 4.049, 0.777, 28.547], ["Rh", 0.002, 3.114, 28.547], ["Rh", 1.351, 0.777, 28.547], ["Rh", -1.351, 2.335, 30.749], ["Rh", -0.002, -0.001, 30.749], ["Rh", 1.347, 2.335, 30.749], ["Rh", 2.696, -0.001, 30.749]]}, "run_times": ["r²SCAN relaxation of a bulk crystal, in our DFT code, 2 runs (1 atoms): 6 to 7 s each on 8 vCPUs (AMD EPYC).", "r²SCAN relaxation of the bulk crystals on their common plane lattice, in our DFT code (1 atoms): 59 s on 16 vCPUs (Intel Xeon).", "search for the stack's forms with the learned potentials PET-MAD-XS and PET-MAD, 4 runs (56 atoms): 162 to 341 s each on 16 vCPUs (AMD EPYC, Intel Xeon).", "r²SCAN relaxation of the stack, in our DFT code, 6 runs (56 atoms): 193 to 583 s each on 16 vCPUs (AMD EPYC, Intel Xeon).", "r²SCAN single point, in our DFT code, 3 runs (20 to 56 atoms): 888 to 2,373 s each on 16 vCPUs (AMD EPYC, Intel Xeon).", "r²SCAN relaxation of one of the parted halves, in our DFT code, 2 runs (20 to 36 atoms): 59 to 363 s each on 16 vCPUs (Intel Xeon).", "PBEsol relaxation of a bulk crystal, in our DFT code (1 atoms): 8 s on 16 vCPUs (AMD EPYC).", "PBEsol single point, in our DFT code, 3 runs (20 to 56 atoms): 112 to 521 s each on 16 vCPUs (AMD EPYC).", "RPBE relaxation of a bulk crystal, in our DFT code (1 atoms): 7 s on 16 vCPUs (AMD EPYC).", "RPBE single point, in our DFT code, 3 runs (20 to 56 atoms): 124 to 1,499 s each on 16 vCPUs (AMD EPYC, AMD EPYC 9R45, Intel Xeon).", "r²SCAN transmission in our DFT code, 2 runs (96 atoms): 49 to 148 s each on one H100.", "PBEsol transmission in our DFT code, 2 runs (96 atoms): 39 to 187 s each on one H100.", "LAK transmission in our DFT code, 2 runs (96 atoms): 53 to 159 s each on one H100."]}